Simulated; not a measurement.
{"formula": "PbZn(SO4)2", "space_group": "R-3", "property": "orbital make-up of the electronic states", "method": {"name": "r²SCAN, with Löwdin's projections of the states", "program": "our DFT code", "known_error": "In our tests on 61 crystals, our DFT code and VASP agreed within 0.05 eV on a centre and 1 point on a share nine times in ten, but another choice of orbitals often changes a share by 10 to 60% of itself, and typically moves a centre by 0.1 eV, or by 0.3 for an early metal's d and 0.7 for a metal's p."}, "notes": ["Our DFT code projects the states on free atoms' orbitals, made orthogonal by Löwdin's method, and our own script averages over energy, so counts and shares are approximate.", "A shell's centre is the mean energy of the middle 80% of its filled states, over all its element's atoms, and its marks are the means around their 10% and 90% points. Its count includes its share of the bonds, so a formally empty shell has one too.", "What a shell has below the lowest energy that is counted, as in the 2s bands of N, O and F, is left out, so its count can be short.", "In our tests against measurement (in arXiv:1505.05245 and arXiv:2007.11150), r²SCAN put the d states of Zn and Cd 1.6 to 3.2 eV too high.", "Energies are from the valence-band top, and states are counted down to −12 eV, or −17 for Pb 6s and Zn 3d. A shell may have gaps between its marks, so its centre is a mean and needn't be a level. Weight in a distant band can pull a mark far out, and the centre too.", "The shares of the highest filled and the lowest empty state are means over any states that are degenerate with them. Those within 0.3 eV can differ, since a flatter band nearby can outweigh that state.", "The rest of the states lies in shells that aren't named, such as most elements' outer s, or in no orbital, as between the atoms. Most metals' empty p shells aren't projected on, so their neighbours' counts and shares take in part of that weight.", "These states are calculated without spin–orbit coupling, which would split Pb 6p.", "The remaining notes are on the crystal's structure and ground state.", "The gap in r²SCAN is typically 20 to 30% too narrow, by our tests.", "With spin–orbit coupling a gap in r²SCAN is usually too narrow, so it needn't be nearer the real one than the gap without."], "values": {"filled_shells": {"Pb 6s": {"electrons_per_atom": 2.0, "centre_eV": -5.18, "lower_mark_eV": -7.3, "upper_mark_eV": -1.3}, "Pb 6p": {"electrons_per_atom": 0.8, "centre_eV": -3.59, "lower_mark_eV": -7.4, "upper_mark_eV": -1.2}, "Zn 3d": {"electrons_per_atom": 10.0, "centre_eV": -3.64, "lower_mark_eV": -5.0, "upper_mark_eV": -1.8}, "S 3p": {"electrons_per_atom": 1.2, "centre_eV": -6.12, "lower_mark_eV": -7.0, "upper_mark_eV": -3.4}, "O 2p": {"electrons_per_atom": 4.9, "centre_eV": -2.88, "lower_mark_eV": -7.0, "upper_mark_eV": -0.4}}, "shares_within_0.3_eV_of_the_valence_band_top_percent": {"O 2p": 90, "Zn 3d": 7, "Pb 6s": 1, "the rest": 1}, "shares_within_0.3_eV_of_the_conduction_band_bottom_percent": {"Pb 6p": 74, "O 2p": 4, "S 3p": 3, "the rest": 19}, "shares_of_the_highest_filled_state_percent": {"O 2p": 90, "Zn 3d": 9, "the rest": 1}, "shares_of_the_lowest_empty_state_percent": {"Pb 6p": 72, "S 3p": 2, "O 2p": 2, "the rest": 24}}, "structure": {"cell": {"a": 4.81, "c": 21.465}, "sites": [["Pb", "3a", 0, 0, 0], ["Zn", "3b", 0, 0, 0.5], ["S", "6c", 0, 0, 0.2459], ["O", "6c", 0, 0, 0.3153], ["O", "18f", 0.0098, 0.2978, 0.225]], "relaxed_in": "r²SCAN", "starting_structure": "a calculated one from the Alexandria database"}, "ground_state": {"method": "r²SCAN", "program": "our DFT code", "energy_above_hull_meV_per_atom": 15, "magnetic_order": "none"}, "run_times": {"this_property": ["Our DFT code, r²SCAN single point with density of states (12 atoms, 6×6×6 k-mesh, 14×14×14 k-mesh for the density of states): 36 s on 16 vCPUs (Intel Xeon)."]}}